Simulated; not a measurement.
{"formula": "Mg2Ag5", "space_group": "C2/c", "property": "Bader charges", "method": {"name": "r²SCAN, with Bader's analysis of the density", "program": "our DFT code", "known_error": "In our tests on over 100 crystals, our DFT code's and VASP's mean charges of an element differed by 0.01 e in the median, and by about 0.3 e at most, in perchlorates, where our DFT code's match a calculation with all the electrons."}, "notes": ["Sites are numbered by element in the order of the structure's list, and are given only where an element's atoms differ by 0.05 e or more.", "A Bader charge is not an oxidation state: in a salt it's usually smaller, and in an alloy it also counts how the atoms share the space.", "Our own script averages the atoms' charges, and gives any maximum of the density on a bond between two like atoms of a non-metal or metalloid to those atoms.", "Electrons between the atoms, as in an electride, count as an atom's unless the density has a maximum there."], "values": {"mean_charges_e": {"Mg": 1.55, "Ag": -0.62}, "charges_of_unlike_sites_e": {"Ag1": -0.97, "Ag2": -0.66, "Ag3": -0.4}, "mean_basin_volumes_Å3": {"Mg": 6.3, "Ag": 22.1}}, "structure": {"cell": {"a": 13.083, "b": 4.968, "c": 7.598, "beta": 94.09}, "sites": [["Mg", "8f", 0.0774, 0.1851, 0.1044], ["Ag", "4e", 0, 0.6796, 0.25], ["Ag", "8f", 0.1416, 0.3218, 0.4625], ["Ag", "8f", 0.2128, 0.176, 0.8193]], "relaxed_in": "r²SCAN", "starting_structure": "a calculated one from the Alexandria database"}, "ground_state": {"method": "r²SCAN", "program": "our DFT code", "energy_above_hull_meV_per_atom": 22, "magnetic_order": "none"}, "run_times": {"this_property": ["Our DFT code, r²SCAN single point with Bader charges (14 atoms, 384 k-points): 17 s on 16 vCPUs (AMD EPYC)."]}}